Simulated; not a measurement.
{"formula": "YAgF4", "space_group": "I4_1/amd", "property": "elastic stiffness", "method": {"name": "r²SCAN, from the stresses under strains of about 1% with the atoms relaxed, at 0 K", "program": "dft", "known_error": "In our tests of r²SCAN on semiconductors and insulators without moments, the bulk modulus was typically 6% from the measured one (167 crystals), and the shear modulus 4%, mostly too high (57)."}, "notes": ["The constants are the independent ones, in Voigt's notation, with x along a and y in the plane of a and b.", "The first three moduli are a polycrystal's, as Hill's means of Reuss's and Voigt's bounds, and they give the sound speeds and the Debye temperature. The hydrostatic bulk modulus is a single crystal's, in the limit of zero pressure. The minimum conductivity is Cahill's estimate of what vibrations alone would carry in the same solid fully disordered, at high temperature, and isn't the crystal's.", "An elastically stable crystal can still have unstable vibrations.", "The remaining notes are on the crystal's structure and ground state.", "r²SCAN puts Cu's and Ag's filled d levels too high, so such a compound's gap is typically 1 to 2 eV too narrow, and can close."], "caution": "The crystal's structure or ground state is in some doubt; see the notes after the results.", "structure": {"origin_choice": 2, "cell": {"a": 5.619, "c": 10.729}, "sites": [["Ag", "4a", 0, 0.75, 0.125], ["Y", "4b", 0, 0.25, 0.375], ["F", "16f", 0.2822, 0, 0]], "relaxed_in": "r²SCAN", "starting_structure": "a calculated one from the Open Quantum Materials Database"}, "values": {"bulk_modulus_GPa": 92.2, "shear_modulus_GPa": 28.6, "young_modulus_GPa": 77.7, "poisson_ratio": 0.36, "elastically_stable": true, "elastic_constants_GPa": {"C11": 126, "C12": 77.4, "C13": 66.3, "C33": 160, "C44": 27.3, "C66": 24.2}, "density_g_per_cm3": 5.35, "hydrostatic_bulk_modulus_GPa": 92.0, "bulk_modulus_bounds_GPa": [92.0, 92.5], "shear_modulus_bounds_GPa": [27.9, 29.2], "universal_anisotropy_index": 0.24, "bulk_over_shear_modulus": 3.23, "young_moduli_along_x_y_z_GPa": [73.1, 73.1, 117], "linear_compressibilities_along_x_y_z_per_TPa": [3.95, 3.95, 2.97], "longitudinal_sound_speed_km_per_s": 4.94, "transverse_sound_speed_km_per_s": 2.31, "mean_sound_speed_km_per_s": 2.6, "debye_temperature_K": 321, "minimum_lattice_thermal_conductivity_W_per_m_K": 0.91}, "ground_state": {"method": "r²SCAN", "program": "dft", "energy_above_hull_meV_per_atom": 50, "magnetic_order": "none"}, "notes_on_the_results": {"notes": ["The remaining notes are on the crystal's structure and ground state.", "The crystal lies 50 meV per atom above another structure of this formula, one built by analogy with a form of KGdF₄, in space group Pnma."]}, "run_times": {"this_property": ["r²SCAN relaxation in a fixed cell for the elastic constants, 4 runs (12 atoms, 5×5×5 k-mesh, 4 steps): 7 to 11 s each on 16 vCPUs (Intel Xeon), summing to 37 s.", "r²SCAN relaxation in a fixed cell for the elastic constants (12 atoms, 5×5×5 k-mesh, 1 step): 14 s on 4 vCPUs (Intel Xeon).", "Together these used 11 vCPU-minutes."]}}